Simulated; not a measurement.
{"formula": "MoO3", "space_group": "Pnma", "property": "the gap in a hybrid made for molecules, with unscreened exchange at long range", "method": {"name": "a long-range corrected hybrid, starting from the crystal as relaxed in r²SCAN+rVV10", "program": "dft", "settings": {"hybrid": "CAM-B3LYP"}, "run_in": "CAM-B3LYP", "as_run": ["The DFT code calculated the crystal as relaxed in r²SCAN+rVV10, with no atom moved, in CAM-B3LYP, which has 19% exact exchange at short range and 65% at long range, with parameters fitted to molecules."], "in_general": "CAM-B3LYP (Yanai et al., 2004) and LC-ωPBE (Vydrov and Scuseria, 2006) lack a crystal's screening. Spin–orbit coupling and zero-point motion are left out. Allowing for those, in our tests CAM-B3LYP's gaps were 1 to 3 eV too wide in semiconductors and main-group oxides, and LC-ωPBE's 4 to 5, reaching 5 and 7 with partly filled d shells. CAM-B3LYP was within about 1 eV in alkali halides and alkaline-earth fluorides. The DFT code gives the levels and the moments. Our own scripts find the band edges, taking levels between the k-mesh's points from a like hybrid of shorter range."}, "notes": ["The DFT code calculated the crystal as relaxed in r²SCAN+rVV10, with no atom moved, in CAM-B3LYP, which has 19% exact exchange at short range and 65% at long range, with parameters fitted to molecules."], "structure": {"cell": {"a": 13.766, "b": 3.677, "c": 3.907}, "sites": [["Mo", "4c", 0.105, 0.25, 0.0779], ["O", "4c", 0.0889, 0.25, 0.5205], ["O", "4c", 0.2256, 0.25, 0.0345], ["O", "4c", 0.4338, 0.25, 0.4999]], "relaxed_in": "r²SCAN+rVV10", "starting_structure": "a measured one from the Crystallography Open Database"}, "values": {"band_gap_by_CAM-B3LYP_in_eV": 6.36}, "notes_on_the_results": {"notes": ["Band gap (CAM-B3LYP): 6.36 eV, indirect, from the zone-boundary point k = (0, 0.5, 0.5) to Γ. The least direct gap is 7.33 eV, at Γ. r²SCAN+rVV10's own gap is 2.32 eV, and its least direct gap is 3.19 eV. Here k is in the reciprocal axes of the conventional cell."]}, "run_times": {"this_calculation": ["CAM-B3LYP single point (16 atoms, 50 k-points): 36 s on 16 vCPUs (AMD EPYC).", "The DFT code, double-range-separated hybrid single point with band energies (16 atoms, 50 k-points, bands at 5 k-points): 70 s on 16 vCPUs (AMD EPYC).", "Together these used 28 vCPU-minutes."]}}